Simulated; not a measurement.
{"property": "hyperfine couplings of a paramagnetic defect, as ESR and ENDOR would see them", "host": "Hf₀.₅Zr₀.₅O₂ in hafnia's polar orthorhombic form, with Hf and Zr in alternate (001) planes", "formula": "HfZrO4", "defect": "W on a site of Hf next to a vacancy of Zr", "symbol": "W_Hf–v_Zr", "charge": -1, "spin_S": "1/2", "method": "Every coupling is calculated by DFT, and not measured, in the plane-wave PAW program VASP 6.6.1 (a patched build), with the tensors as in Szász, Hornos, Marsman and Gali (Phys. Rev. B 88, 075202). Each is under its method's name: the screened hybrid HSE06; DD-PBE0, an unscreened hybrid with a share of 1/ε∞ = 0.205 of exact exchange (with ε∞ from r²SCAN in our DFT code); the meta-GGA r²SCAN; or the GGA PBEsol. With less exact exchange a trapped carrier tends to spread further. The cell has 144 sites, on r²SCAN's lattice from our DFT code, with the Γ point alone, a cutoff of 400 eV and the PAW files Hf_sv, O, W_sv_GW and Zr_sv_GW. The starting structure and the spin came from an earlier search over sites, shapes and spins, in r²SCAN and HSE06 in our DFT code. HSE06 relaxed it at that spin, aiming at forces under 0.05 eV/Å. Each method was then made self-consistent at that one structure and spin, from HSE06's orbitals. The contact term includes VASP's perturbative term for the core's polarisation at O, which VASP finds with a GGA's potential in every method. It leaves out the frozen core's polarisation at Hf, W and Zr. No quadrupole coupling is given for Hf, as the field gradient there depends too much on the PAW file or on spin–orbit coupling. The calculation is scalar-relativistic, with no spin–orbit coupling, and so has no g shift and no orbital term. It has no vibrations either. Nuclear spins, moments and abundances are from EasySpin's table, after Stone (IAEA INDC(NDS)-0658 and 0650).", "lab_check": "For nuclei other than transition-metal guests' own, the method passed its check against 73 measured couplings of 45 centres: HSE06's median error in a coupling's size was 7%, with 65 within 30%. DD-PBE0's was 7%, r²SCAN's 10% and PBEsol's 19%. HSE06's median error in 16 measured quadrupole couplings' sizes was 8%, and 58 of 71 centres had the point group of their source's model. Signs weren't checked, and many of the measured values were read from abstracts or from others' tables. Another 8 measured centres have no finished calculation.", "known_error": "In tests in HSE06 on a few centres, the largest coupling of the atom with the most spin changed by up to 7% in a cell twice as large (5 centres, in SiC, AlN, Si₃N₄ and HfO₂), by up to 3% with a higher cutoff and finer grids (9 centres), and by under 1% when relaxed further (10). In the first two of those tests, weaker couplings changed by up to 11% and 6%. All of those were at the Γ point. For five more centres in smaller cells of InGaZnO₄, In₂O₃ and ZnO, three of them at a mean-value point, the higher cutoff and finer grids changed none by over 4%. In narrower gaps the spin reaches further, and the errors are larger: for Se⁺ in Si, in PBEsol, 512 sites on a mesh changed the nearest Si's coupling by about 20%, and a weaker one by over a factor of two. Each PAW file was tested on a few small radicals or free ions, against all-electron X2C in PySCF in the same functional, with the coupling's operator by our own code. Each isotope below has VASP's error in a for the worst test with s-like spin, and for the worst with pure p or d spin, whose a comes from polarisation alone, where there was such a test. Those errors are percentages of the all-electron HSE06 value, and a positive one lies on the side away from zero. With p or d spin, much of r²SCAN's and PBEsol's difference from HSE06 in a is this error in the core's treatment, so b and the atoms' spins compare the functionals more fairly. The field gradients weren't tested in that way. Quadrupole couplings of B, Zn, Ga, Ge and In may be somewhat off. Searching 61 defects again, with three times the random moves, found a lower state at 7 of their 183 stable charges (4%).", "definitions": "Couplings are for H = S·A·I, with the state's whole spin S, and include the sign of the isotope's magnetic moment. The isotropic part a is the contact term. The axial part b is half of the dipolar principal value of largest size, so an axial tensor has a + 2b along its axis and a − b across it. At g = 2, 28.0 MHz splits a line by 1 mT. Vzz is the electric field gradient's principal value of largest size, and η is |Vxx − Vyy|/|Vzz|. In the methods other than HSE06, b and Vzz are from the principal values whose axes lie nearest to HSE06's. An atom's spin is the net spin, in electrons, of all the space that is nearer to it than to any other atom, so a vacancy's is shared among its neighbours. The parts by angular momentum are those within its PAW sphere, which misses much of a diffuse orbital and can take in some of a neighbour's. Places are in Å from the defect's middle. They and the axes are in the Cartesian frame of the primitive cell below. A small v is a vacancy.", "notes": ["In the search this charge was never the lowest, at any Fermi level in the gap, so it would be seen only out of equilibrium, as after light or irradiation.", "No a is given in r²SCAN for W. In the other methods it may be well off too, through the PAW file. ", "A small a of Zr is rough, and wasn't used in finding the point group. The couplings were calculated with VASP's fine grid doubled. "], "structure_in_HSE06": {"in_words": "One W lies on a 7-fold site of Hf, with 7 O at 1.82 to 2.38 Å. A 7-fold site of Zr is empty, 3.37 Å from the W.", "atoms_as_element_x_y_z_spin": ["W -1.09 0.00 1.28 0.00", "O 0.45 0.93 1.00 0.00", "O -2.03 1.44 0.61 0.00", "O -0.34 -1.32 0.19 0.00", "O -2.43 -0.97 2.43 0.00", "O -0.80 0.88 3.11 0.00", "O 0.07 -1.36 2.55 0.00", "O 1.92 2.01 -1.96 0.82", "O 2.59 -1.06 0.06 0.00", "O -0.73 1.11 -2.16 0.01", "O -2.82 -1.01 -0.02 0.00", "O -0.15 -1.55 -2.62 0.00", "O 2.81 -1.15 -2.68 0.00"]}, "spin_on_all_atoms_by_element": {"HSE06": {"Hf": 0.0, "O": 1.02, "W": 0.0, "Zr": -0.02}, "DD-PBE0": {"Hf": 0.0, "O": 1.02, "W": 0.0, "Zr": -0.02}, "r²SCAN": {"Hf": 0.0, "O": 1.02, "W": 0.0, "Zr": -0.02}, "PBEsol": {"Hf": 0.0, "O": 1.01, "W": 0.0, "Zr": -0.01}}, "isotopes": {"¹⁸³W": {"I": "1/2", "γ/2π_MHz/T": 1.796, "natural_abundance_percent": 14.31, "tests_on_radicals": {"with pure d spin": {"all_electron_a_in_HSE06_MHz": -355, "VASP's_error_percent": {"HSE06": 28, "r²SCAN": 46, "PBEsol": 16}}}}, "¹⁷O": {"I": "5/2", "γ/2π_MHz/T": -5.774, "Q_barn": -0.0256, "natural_abundance_percent": 0.038, "tests_on_radicals": {"with s-like spin": {"all_electron_a_in_HSE06_MHz": -275, "VASP's_error_percent": {"HSE06": 3, "r²SCAN": 15, "PBEsol": 6}}, "with pure p spin": {"all_electron_a_in_HSE06_MHz": -58.8, "VASP's_error_percent": {"HSE06": 5, "r²SCAN": 69, "PBEsol": 19}}, "VASP's_error_in_b_in_HSE06_percent": 2}}, "¹⁷⁷Hf": {"I": "7/2", "γ/2π_MHz/T": 1.728, "Q_barn": 3.37, "natural_abundance_percent": 18.6, "tests_on_radicals": {"with pure d spin": "none", "with s-like spin": {"all_electron_a_in_HSE06_MHz": 511, "VASP's_error_percent": {"HSE06": 10, "r²SCAN": 10, "PBEsol": 12}}, "VASP's_error_in_b_in_HSE06_percent": -7}}, "⁹¹Zr": {"I": "5/2", "γ/2π_MHz/T": -3.975, "Q_barn": -0.176, "natural_abundance_percent": 11.22, "tests_on_radicals": {"with pure d spin": {"all_electron_a_in_HSE06_MHz": 241, "VASP's_error_percent": {"HSE06": 16, "r²SCAN": 58}}, "with s-like spin": {"all_electron_a_in_HSE06_MHz": -255, "VASP's_error_percent": {"HSE06": -12, "r²SCAN": -9, "PBEsol": -10}}, "VASP's_error_in_b_in_HSE06_percent": 0}}}, "about_the_shells": "No symmetry was imposed on the runs. The approximate point group has those of the crystal's operations that keep the nearby atoms within 0.07 Å (0.2 Å in a flexible network, if its bonds match), and the main spins and their couplings within 15%, in HSE06 or on a mesh if one was run. Spins and tensors are averaged over it, since the supercell and its k-point often have less symmetry than the defect. Where they split like nuclei by more than that, the group found is too low. A shell is the nuclei of one element that lie about as far from the defect's middle and whose principal values match within about 5% of the largest, by symmetry or by chance. Its values are their mean, and its place, neighbours and axis are those of one of them. Only the defect's own atoms, those with the most spin and the most strongly coupled are given, and none that lies nearly as close to the defect's image in the next cell. The values are for one frozen structure, whose spin can be gathered on fewer atoms than ESR finds. A real centre that hops or tunnels between like distortions shows their average, and one on another of the host's sites may differ.", "approximate_point_group": "C1", "shells": [{"nucleus": "¹⁸³W", "count": 1, "role": "the defect's own", "place_Å": "-1.09 0.00 1.28", "from_the_nearest_atom_with_the_most_spin_Å": 4.86, "neighbours": "7 O at 1.82 to 2.38 Å", "spin_on_each_atom": {"HSE06": 0.0, "DD-PBE0": 0.0, "r²SCAN": 0.0, "PBEsol": 0.0}, "isotropic_a_MHz": {"HSE06": -0.03, "DD-PBE0": -0.04, "PBEsol": -0.38}, "axial_b_MHz": {"HSE06": 0.03, "DD-PBE0": 0.03, "r²SCAN": 0.03, "PBEsol": 0.04}, "principal_values_in_HSE06_MHz": [-0.07, -0.05, 0.02]}, {"nucleus": "¹⁷O", "count": 1, "role": "the one with the most spin in HSE06", "place_Å": "1.92 2.01 -1.96", "neighbours": "1 Hf at 2.12 Å, 1 Zr at 2.13 Å and 1 O at 2.22 Å", "spin_on_each_atom": {"HSE06": 0.819, "DD-PBE0": 0.804, "r²SCAN": 0.778, "PBEsol": 0.682}, "spin_in_its_sphere_in_HSE06": {"s": 0.012, "p": 0.669}, "isotropic_a_MHz": {"HSE06": -46.3, "DD-PBE0": -41.9, "r²SCAN": -93.0, "PBEsol": -25.6}, "core's_part_of_a_in_HSE06_MHz": 107, "axial_b_MHz": {"HSE06": -124, "DD-PBE0": -122, "r²SCAN": -119, "PBEsol": -102}, "principal_values_in_HSE06_MHz": [-294, 78.3, 76.8], "axis_of_b_in_HSE06": "0.19 0.97 -0.16", "quadrupole_coupling_eQVzz/h_MHz": {"HSE06": -13.7, "DD-PBE0": -13.4, "r²SCAN": -12.8, "PBEsol": -10.7}, "η_in_HSE06": 0.29}, {"nucleus": "¹⁷O", "count": 1, "place_Å": "2.69 4.01 -2.54", "from_the_nearest_atom_with_the_most_spin_Å": 2.22, "neighbours": "2 Hf at 2.16 to 2.29 Å, 2 Zr at 2.18 to 2.27 Å and 1 O at 2.22 Å", "spin_on_each_atom": {"HSE06": 0.162, "DD-PBE0": 0.169, "r²SCAN": 0.176, "PBEsol": 0.204}, "spin_in_its_sphere_in_HSE06": {"s": 0.007, "p": 0.141}, "isotropic_a_MHz": {"HSE06": -50.4, "DD-PBE0": -48.3, "r²SCAN": -56.2, "PBEsol": -37.6}, "core's_part_of_a_in_HSE06_MHz": 23.1, "axial_b_MHz": {"HSE06": -27.6, "DD-PBE0": -28.7, "r²SCAN": -29.7, "PBEsol": -32.6}, "principal_values_in_HSE06_MHz": [-105, -22.9, -22.7], "axis_of_b_in_HSE06": "0.40 0.89 -0.20", "quadrupole_coupling_eQVzz/h_MHz": {"HSE06": -2.27, "DD-PBE0": -2.42, "r²SCAN": -2.52, "PBEsol": -2.96}, "η_in_HSE06": 0.58}, {"nucleus": "¹⁷⁷Hf", "count": 1, "place_Å": "1.39 2.70 -3.89", "from_the_nearest_atom_with_the_most_spin_Å": 2.12, "neighbours": "7 O at 2.01 to 2.29 Å", "spin_on_each_atom": {"HSE06": -0.01, "DD-PBE0": -0.009, "r²SCAN": -0.01, "PBEsol": -0.007}, "spin_in_its_sphere_in_HSE06": {"s": -0.001, "d": -0.009}, "isotropic_a_MHz": {"HSE06": -22.6, "DD-PBE0": -22.0, "r²SCAN": -22.0, "PBEsol": -19.4}, "axial_b_MHz": {"HSE06": -0.68, "DD-PBE0": -0.67, "r²SCAN": -0.64, "PBEsol": -0.61}, "principal_values_in_HSE06_MHz": [-24.0, -22.5, -21.4], "axis_of_b_in_HSE06": "0.69 0.67 0.28"}, {"nucleus": "¹⁷⁷Hf", "count": 1, "place_Å": "4.07 5.07 -3.82", "from_the_nearest_atom_with_the_most_spin_Å": 4.18, "neighbours": "7 O at 2.01 to 2.29 Å", "spin_on_each_atom": {"HSE06": 0.006, "DD-PBE0": 0.007, "r²SCAN": 0.007, "PBEsol": 0.008}, "spin_in_its_sphere_in_HSE06": {"p": 0.001, "d": 0.004}, "isotropic_a_MHz": {"HSE06": 17.6, "DD-PBE0": 18.2, "r²SCAN": 18.5, "PBEsol": 17.2}, "axial_b_MHz": {"HSE06": 2.8, "DD-PBE0": 2.99, "r²SCAN": 3.15, "PBEsol": 4.06}, "principal_values_in_HSE06_MHz": [23.2, 14.8, 14.7], "axis_of_b_in_HSE06": "0.75 0.32 -0.58"}, {"nucleus": "⁹¹Zr", "count": 1, "place_Å": "3.80 2.67 -1.22", "from_the_nearest_atom_with_the_most_spin_Å": 2.13, "neighbours": "7 O at 2.00 to 2.29 Å", "spin_on_each_atom": {"HSE06": -0.013, "DD-PBE0": -0.013, "r²SCAN": -0.013, "PBEsol": -0.011}, "spin_in_its_sphere_in_HSE06": {"s": -0.003, "d": -0.01}, "isotropic_a_MHz": {"HSE06": 10.9, "DD-PBE0": 10.4, "r²SCAN": 9.65, "PBEsol": 9.81}, "axial_b_MHz": {"HSE06": -1.22, "DD-PBE0": -1.26, "r²SCAN": -1.34, "PBEsol": -1.6}, "principal_values_in_HSE06_MHz": [12.3, 11.9, 8.44], "axis_of_b_in_HSE06": "0.90 0.42 0.04", "quadrupole_coupling_eQVzz/h_MHz": {"HSE06": 31.6, "DD-PBE0": 31.7, "r²SCAN": 31.6, "PBEsol": 32.7}, "η_in_HSE06": 0.61}, {"nucleus": "⁹¹Zr", "count": 1, "place_Å": "1.12 5.06 -1.28", "from_the_nearest_atom_with_the_most_spin_Å": 3.22, "neighbours": "7 O at 2.04 to 2.31 Å", "spin_on_each_atom": {"HSE06": -0.003, "DD-PBE0": -0.003, "r²SCAN": -0.003, "PBEsol": -0.003}, "spin_in_its_sphere_in_HSE06": {"d": -0.002}, "isotropic_a_MHz": {"HSE06": 1.89, "DD-PBE0": 1.86, "r²SCAN": 1.99, "PBEsol": 2.35}, "axial_b_MHz": {"HSE06": -0.15, "DD-PBE0": -0.15, "r²SCAN": -0.16, "PBEsol": -0.17}, "principal_values_in_HSE06_MHz": [2.12, 1.96, 1.59], "axis_of_b_in_HSE06": "-0.03 1.00 0.07", "quadrupole_coupling_eQVzz/h_MHz": {"HSE06": 15.8, "DD-PBE0": 15.9, "r²SCAN": 15.9, "PBEsol": 15.8}, "η_in_HSE06": 0.95}], "agreement_between_methods": {"about": "Each is against HSE06. The overlap is 1 − Σ|s − s′|/Σ(|s| + |s′|) over all atoms, and is 1 where their spins are the same. The counts and the mean are over the shells above that have a principal value of 5 MHz or more in HSE06, and the mean is of the changes' sizes, in the principal value whose axis lies nearest to that of HSE06's largest. DD-PBE0 has nearly HSE06's share of exact exchange in this host, so their agreement is little test.", "DD-PBE0": {"overlap_of_the_atoms'_spins": 0.99, "shells_with_the_same_sign_of_a": "5 of 5", "same_strongest_shell": true, "mean_change_in_the_largest_principal_value_percent": 3}, "r²SCAN": {"overlap_of_the_atoms'_spins": 0.96, "shells_with_the_same_sign_of_a": "5 of 5", "same_strongest_shell": true, "mean_change_in_the_largest_principal_value_percent": 8}, "PBEsol": {"overlap_of_the_atoms'_spins": 0.87, "shells_with_the_same_sign_of_a": "5 of 5", "same_strongest_shell": true, "mean_change_in_the_largest_principal_value_percent": 11}}, "host_crystal": {"space_group": "Pc", "primitive_cell_Å": ["0.0000 5.0511 0.0000", "-0.0077 0.0000 5.0781", "5.2654 0.0000 -0.0080"], "supercell_matrix": [[-2, 1, -1], [1, -2, -1], [-1, -2, 1]], "nearest_image_Å": 12.5}, "run_times": ["a rough start in PBEsol or PBEsol+U, an HSE06 relaxation, and the couplings in HSE06 and then in the three other methods, in VASP (143 atoms): 14,683 s on 16 vCPUs (AMD EPYC)."]}